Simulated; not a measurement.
{"formula": "Ta2O3(TeO3)2", "space_group": "P2_1/c", "property": "elastic stiffness", "method": {"name": "r²SCAN, from the stresses under strains of about 1% with the atoms relaxed, at 0 K", "program": "dft", "known_error": "In our tests of r²SCAN on semiconductors and insulators without moments, the bulk modulus was typically 6% from the measured one (167 crystals), and the shear modulus 4%, mostly too high (57)."}, "notes": ["The constants are the independent ones, in Voigt's notation, with x along a and y in the plane of a and b.", "The first three moduli are a polycrystal's, as Hill's means of Reuss's and Voigt's bounds, and they give the sound speeds and the Debye temperature. The hydrostatic bulk modulus is a single crystal's, in the limit of zero pressure. The minimum conductivity is Cahill's estimate of what vibrations alone would carry in the same solid fully disordered, at high temperature, and isn't the crystal's.", "An elastically stable crystal can still have unstable vibrations.", "The values leave out spin–orbit coupling.", "The remaining notes are on the crystal's structure and ground state.", "In a wide-gap oxide of Ti, V, Nb, Ta, Mo or W, the gap in r²SCAN is typically 0 to 15% below the measured edge of absorption, by our tests."], "values": {"bulk_modulus_GPa": 53.2, "shear_modulus_GPa": 36.2, "young_modulus_GPa": 88.5, "poisson_ratio": 0.22, "elastically_stable": true, "elastic_constants_GPa": {"C11": 97.4, "C12": 28.7, "C13": 27.9, "C22": 86.1, "C23": 41.0, "C33": 110, "C44": 46.0, "C55": 47.2, "C66": 28.5, "C15": -9.5, "C25": -9.0, "C35": -6.0, "C46": 2.7}, "density_g_per_cm3": 6.51, "hydrostatic_bulk_modulus_GPa": 52.1, "bulk_modulus_bounds_GPa": [52.1, 54.2], "shear_modulus_bounds_GPa": [35.0, 37.4], "universal_anisotropy_index": 0.37, "bulk_over_shear_modulus": 1.47, "young_moduli_along_x_y_z_GPa": [84.7, 66.5, 87.7], "linear_compressibilities_along_x_y_z_per_TPa": [7.07, 7.35, 4.77], "longitudinal_sound_speed_km_per_s": 3.95, "transverse_sound_speed_km_per_s": 2.36, "mean_sound_speed_km_per_s": 2.61, "debye_temperature_K": 316, "minimum_lattice_thermal_conductivity_W_per_m_K": 0.79}, "structure": {"cell": {"a": 7.155, "b": 7.557, "c": 14.731, "beta": 102.78}, "sites": [["Ta", "4e", 0.0538, 0.2011, 0.9329], ["Ta", "4e", 0.3671, 0.0042, 0.5986], ["Te", "4e", 0.1292, 0.6367, 0.8162], ["Te", "4e", 0.461, 0.064, 0.8338], ["O", "2a", 0, 0, 0], ["O", "2d", 0.5, 0, 0.5], ["O", "4e", 0.0946, 0.5923, 0.6886], ["O", "4e", 0.1142, 0.0977, 0.3531], ["O", "4e", 0.1751, 0.6705, 0.0526], ["O", "4e", 0.2076, 0.196, 0.5439], ["O", "4e", 0.2771, 0.0487, 0.7202], ["O", "4e", 0.2845, 0.065, 0.9104], ["O", "4e", 0.3986, 0.657, 0.8327], ["O", "4e", 0.4803, 0.1914, 0.3284]], "relaxed_in": "r²SCAN", "starting_structure": "a measured one from the Crystallography Open Database"}, "ground_state": {"method": "r²SCAN", "program": "dft", "energy_above_hull_meV_per_atom": 0, "magnetic_order": "none"}, "run_times": {"this_property": ["r²SCAN relaxation in a fixed cell for the elastic constants, 9 runs (52 atoms, 24 k-points): from 28 s (4 steps) to 78 s (7 steps) on 16 vCPUs, summing to 8.8 min."]}}